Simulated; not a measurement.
{"formula": "Pb3Ga2Cl8", "space_group": "C2/m", "property": "Bader charges", "method": {"name": "r²SCAN+rVV10, with Bader's analysis of the density", "program": "our DFT code", "known_error": "In our tests on over 100 crystals, our DFT code's and VASP's mean charges of an element differed by 0.01 e in the median, and by about 0.3 e at most, in perchlorates, where our DFT code's match a calculation with all the electrons."}, "notes": ["A Bader charge is not an oxidation state: in a salt it's usually smaller, and in an alloy it also counts how the atoms share the space.", "Our own script averages the atoms' charges, and gives any maximum of the density on a bond between two like atoms of a non-metal or metalloid to those atoms.", "The values leave out spin–orbit coupling.", "The remaining notes are on the crystal's structure and ground state.", "Without spin–orbit coupling, the gap in r²SCAN+rVV10 of a halide of Tl or Pb is typically about 10% too narrow.", "With spin–orbit coupling a gap in r²SCAN+rVV10 is usually too narrow, so it needn't be nearer the real one than the gap without."], "values": {"mean_charges_e": {"Pb": 1.32, "Ga": 0.76, "Cl": -0.68}, "mean_basin_volumes_Å3": {"Pb": 24.1, "Ga": 24.2, "Cl": 34.8}}, "structure": {"cell": {"a": 13.416, "b": 8.483, "c": 7.214, "beta": 90.13}, "sites": [["Pb", "2a", 0, 0, 0], ["Pb", "4h", 0, 0.2589, 0.5], ["Ga", "4i", 0.2824, 0, 0.994], ["Cl", "4i", 0.1179, 0, 0.3382], ["Cl", "4i", 0.3786, 0, 0.6593], ["Cl", "8j", 0.1178, 0.2489, 0.8352]], "relaxed_in": "r²SCAN+rVV10", "starting_structure": "a calculated one from the Alexandria database"}, "ground_state": {"method": "r²SCAN+rVV10", "program": "our DFT code", "energy_above_hull_meV_per_atom": 147, "magnetic_order": "none"}, "notes_on_the_results": {"notes": ["The basins leave out 3% of the cell, where the density is under 0.001 electrons per bohr³."]}, "run_times": {"this_property": ["Our DFT code, r²SCAN+rVV10 single point with Bader charges (13 atoms, 90 k-points): 16 s on 16 vCPUs (Intel Xeon)."]}}